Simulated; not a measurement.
{"formula": "LaPuN3", "space_group": "P-1", "property": "band gap", "method": {"name": "HSE06, without phonons or spin–orbit coupling", "program": "dft", "known_error": "We have no test on such magnets, and in our tests on four magnetic dioxides of actinides HSE06 missed the measured gap by 0.3 eV on average."}, "notes": ["The least direct gap is taken within one spin.", "HSE06's band edges were sought on its k-mesh, at points where the ground state's bands lie at or near their edges, and where its own levels pointed to a narrower gap. So a place that symmetry doesn't fix is usually taken from those bands, and is only rough.", "Spin–orbit coupling, which is left out, splits a partly filled f shell, and may change this gap markedly.", "Coordinates of k are in the reciprocal axes of the conventional cell.", "The remaining notes are on the crystal's structure and ground state.", "A partly filled 5f shell has several states in r²SCAN, and a calculation can end in one that is up to 0.1 eV per atom above the lowest, with another gap and another ranking of the magnetic orders. An order of the 5f electrons can distort a crystal far more here than it really does: in our tests it strained a cubic one by 3.5%.", "r²SCAN puts the filled 5f levels of plutonium too high and the empty ones too low, so the real gap may be much wider than r²SCAN's.", "r²SCAN can choose the wrong magnetic order, or give one to a crystal that really has none."], "caution": "The crystal's structure or ground state is in some doubt; see the notes after the results.", "values": {"band_gap_eV": 1.55, "gap_type": "indirect", "valence_top_at": "near k = (0.2, 0.25, −0.3)", "conduction_bottom_at": "Γ", "least_direct_gap_eV": 1.68, "least_direct_gap_at": "Γ", "band_gap_with_spin_orbit_eV": null}, "structure": {"cell": {"a": 5.764, "b": 5.943, "c": 6.025, "alpha": 60.92, "beta": 61.43, "gamma": 61.23}, "sites": [["La", "2i", 0.2386, 0.2349, 0.2733], ["Pu", "1a", 0, 0, 0], ["Pu", "1h", 0.5, 0.5, 0.5], ["N", "2i", 0.205, 0.3438, 0.6746], ["N", "2i", 0.2146, 0.8171, 0.679], ["N", "2i", 0.3152, 0.7944, 0.1286]], "relaxed_in": "r²SCAN", "starting_structure": "a calculated one from the Alexandria database"}, "ground_state": {"method": "r²SCAN", "program": "dft", "energy_above_hull_meV_per_atom": 16, "band_gap_eV": 0.36, "band_gap_with_spin_orbit_eV": 0.34, "magnetic_order": "ferromagnetic"}, "notes_on_the_results": {"notes": ["Both edges belong to the majority spin.", "HSE06 with spin–orbit coupling isn't set up here for magnets. The change that the coupling makes in r²SCAN would leave a gap of 1.53 eV, but what it does to this partly filled shell there needn't hold in HSE06.", "The remaining notes are on the crystal's structure and ground state.", "The crystal's relaxation began in space group C2/m with 10 atoms in the primitive cell, and didn't keep that symmetry.", "Another structure of this formula, one built by analogy with a form of YReN₃, in space group P2_1/c, lies 8 meV per atom below the crystal.", "The ground state's moments on plutonium are the spins alone, without the orbital moments that spin–orbit coupling brings. The real moments on plutonium, and their order, may be quite different, or they may vanish.", "The gap depends on the magnetic order: on the k-points of the final runs in r²SCAN, an order with opposed spins at +3.6 meV per Pu has a gap about 0.4 eV wider than the given order's."]}, "run_times": {"this_property": ["HSE06 single point with band energies, 2 runs (10 atoms, 60 k-points, bands at 10 k-points, spin-polarised): 4.1 to 23 min each on 16 vCPUs.", "PBEsol+U single point, 2 runs (10 atoms, 3×3×3 k-mesh, spin-polarised): 17 s to 3.2 min each on 4 vCPUs (Intel Xeon).", "PBEsol+U search for the lowest filling of the orbitals (10 atoms, 3×3×3 k-mesh, spin-polarised, light settings): 70 s on 4 vCPUs (Intel Xeon 6975P-C).", "Together these used 7.6 vCPU-hours."]}}